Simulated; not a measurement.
{"formula": "CaAg2O4", "space_group": "I4_1/a", "property": "relaxed structure and formation energy", "method": {"name": "r²SCAN", "program": "dft", "known_error": "On oxides and halides in our tests, it missed measured formation enthalpies by 0.07 eV per atom and volumes by 1% on average. Its competing phases and elements may have used any of our builds. Put on one zero, their energies agreed within 0.13 meV per atom in nine of ten, but about one magnetic run in fifty ended in another state."}, "notes": ["A learned potential took the relaxation's first steps, and DFT finished it. No distortion of lower symmetry was looked for, except any that an order of spins or orbitals brings, so the crystal may be unstable against one.", "The hull is built from a list of measured and predicted phases of these elements, in the same method. Most of those were relaxed by a learned potential and then loosely by DFT, which in a few left the potential's cell as it was.", "In our tests the cohesive energies of 22 transition metals missed by 0.4 eV per atom on average, and a compound carries its elements' errors in proportion.", "The formation energy is relative to fcc Ag, fcc Ca and O₂ molecules.", "The relaxed crystal is itself among the listed phases, one from the Materials Project.", "In our tests on oxides and fluorides of Cu or Ag that is beyond divalent, the gap in r²SCAN was typically 45 to 65% narrower than HSE06's, which may itself be too wide."], "values": {"formation_energy_eV_per_atom": -1.112, "energy_above_hull_meV_per_atom": 0, "cohesive_energy_eV_per_atom": 3.85, "band_gap_eV": 1.33, "gap_is_direct": false, "least_direct_gap_eV": 1.43, "density_g_per_cm3": 5.99, "volume_Å3_per_atom": 12.67, "magnetic_order": "none", "dimensions_of_bonding": 3, "is_polar": false, "nearest_neighbours_Å": {"Ag–O": 2.0, "Ca–O": 2.47}, "neighbours": {"Ag": "4 O at 2.00 Å and 2 Ag at 2.97 Å [AgO₄ square, angles 84 to 96°]", "Ca": "8 O (4 at 2.47 and 4 at 2.50 Å) [distorted CaO₈ triangular dodecahedron]", "O": "2 Ag at 2.00 Å (110° apart) and 2 Ca at 2.47 and 2.50 Å"}, "shortest_distances_of_other_pairs_Å": {"Ag–Ca": 3.55, "Ca–Ca": 3.89}, "lowest_mixture_of_other_formulas": [{"formula": "CaAg3O4", "space_group": "Pm-3n", "share_of_atoms": 0.571, "formation_energy_eV_per_atom": -0.966, "structure_is_from": "OQMD"}, {"formula": "CaAgO2", "space_group": "C2/m", "share_of_atoms": 0.286, "formation_energy_eV_per_atom": -1.736, "structure_is_by_analogy": true}, {"formula": "O2", "space_group": "C2/m", "share_of_atoms": 0.143, "formation_energy_eV_per_atom": -0.028, "structure_is_from": "the Materials Project"}], "energy_above_that_mixture_meV_per_atom": -61}, "structure": {"origin_choice": 2, "cell": {"a": 5.939, "c": 10.056}, "sites": [["Ag", "8c", 0, 0, 0], ["Ca", "4b", 0, 0.25, 0.625], ["O", "16f", 0.1488, 0.0456, 0.8233]], "relaxed_in": "r²SCAN", "before_relaxation": {"source": "a calculated one from the Materials Project", "space_group": "I4_1/a", "origin_choice": 2, "cell": {"a": 5.944, "c": 10.07}, "sites": [["Ag", "8c", 0, 0, 0], ["Ca", "4b", 0, 0.25, 0.625], ["O", "16f", 0.1493, 0.0452, 0.8236]]}}, "notes_on_the_results": {"notes": ["Through its 4 O, Ag shares edges with 2 Ca, and corners with 4 Ag (Ag–O–Ag 110°) and 4 Ca. Through its 8 O, Ca shares edges with 4 Ag and 4 Ca, and corners with 8 Ag.", "Learned potentials relaxed some other structures of this formula and put them higher, and DFT didn't calculate them, so one may still be lower. The nearest are in space groups Pbcm and Pmmn, and are estimated to lie about 35 and 145 meV per atom higher.", "No moments survive from a start with parallel spins.", "The band gap is indirect, from the zone-boundary point k = (0.5, 0, 0.5) to Γ. The least direct gap lies at Γ. Here k is in the reciprocal axes of the conventional cell."]}, "run_times": {"relaxation_and_ground_state": ["The learned potential PET-MAD, first guess at the structure, which DFT may not use (14 atoms): 8 s on 4 vCPUs (Intel Xeon).", "r²SCAN single point, 2 runs (14 atoms): 8 s (245 k-points) and 9 s (4×4×4 k-mesh, spin-polarised) on 4 vCPUs.", "r²SCAN relaxation (14 atoms, 4×4×4 k-mesh, 4 steps): 6 s on 4 vCPUs (AMD EPYC 9R45).", "r²SCAN single point with band energies, 3 runs (14 atoms, 4×4×4 k-mesh): from 13 s (bands at 15 k-points) to 20 s (bands at 63 k-points) on 4 vCPUs (AMD EPYC), summing to 48 s.", "Together these used 5.3 vCPU-minutes."]}}